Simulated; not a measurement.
{"formula": "Sr2SmCu2NbO8", "space_group": "I4/mcm", "property": "band gap", "method": {"name": "HSE06, without phonons or spin–orbit coupling", "program": "our DFT code", "known_error": "In our tests on nine magnetic oxides of copper, HSE06's gap was always wider than the measured one, by 1.4 eV on average."}, "notes": ["Real 4f levels can lie within the gap, and absorb light below it.", "Excitations within a partly filled d shell can absorb light far below this gap.", "Coordinates of k are in the reciprocal axes of the conventional cell.", "The remaining notes are on the crystal's structure and ground state.", "Sm is calculated as trivalent, with its 4f electrons held in the core, so their moment and levels are left out. Its PAW file is pslibrary's, regenerated with an added f projector that was set by agreement with VASP.", "Sm's empty 4f level may really lie below the conduction band, and narrow the gap.", "r²SCAN can choose the wrong magnetic order, or give one to a crystal that really has none."], "structure": {"cell": {"a": 5.469, "c": 23.32}, "sites": [["Sr", "8g", 0, 0.5, 0.0996], ["Sm", "4b", 0, 0.5, 0.25], ["Cu", "8f", 0, 0, 0.1795], ["Nb", "4c", 0, 0, 0], ["O", "8f", 0, 0, 0.0836], ["O", "8h", 0.1838, 0.6838, 0], ["O", "16l", 0.2476, 0.7476, 0.3146]], "relaxed_in": "r²SCAN", "starting_structure": "a calculated one from the Materials Project"}, "values": {"band_gap_eV": 2.59, "gap_type": "indirect", "valence_top_at": "zone-boundary point k = (0.5, 0, 0.5)", "conduction_bottom_at": "Γ", "least_direct_gap_eV": 3.23, "least_direct_gap_at": "zone-boundary point k = (0.5, 0.5, 0)", "sizes_of_the_largest_moments_within_atomic_spheres_μB": {"Cu": 0.68}}, "ground_state": {"method": "r²SCAN", "program": "our DFT code", "energy_above_hull_meV_per_atom": 0, "band_gap_eV": 0.55, "magnetic_order_without_4f_moments": "antiferromagnetic"}, "run_times": {"this_property": ["Our DFT code, HSE06 single point with band energies (28 atoms, 25 k-points, bands at 4 k-points, spin-polarised): 8.6 min on 16 vCPUs (AMD EPYC)."]}}